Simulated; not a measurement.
{"formula": "Mg2PdSn2", "space_group": "C2/m", "property": "electric field gradients and quadrupole couplings", "method": {"name": "r²SCAN", "program": "our DFT code", "known_error": "In our tests on 74 crystals, 83 quadrupole couplings of various elements lay typically 10% from the measured ones, and within 25% four times in five, though small ones can be far off."}, "notes": ["The gradients are for atoms at rest. Vzz is the tensor's principal value of largest size. A coupling is the size of eQVzz/h, for the isotope's tabulated quadrupole moment Q (Stone, IAEA, INDC(NDS)-0833, 2021). A site's number counts its element's sites in the structure's order.", "Spin–orbit coupling is left out, which can move the gradients at and beside Sn. In our tests it moved some heavy elements' by next to nothing, and Bi's in Bi₂Se₃ by over half.", "The gradient at Pd is what is left of large parts that cancel. In our repeats of gradients over 0.3 × 10²¹ V/m² that passed our other checks, our DFT code's and VASP's sizes differed by over a quarter at 3 of 36 sites of Pd and 12 of 55 of Pt.", "The remaining notes are on the crystal's structure and ground state.", "r²SCAN puts grey tin, the reference for Sn, about 0.1 eV per atom too far below white tin, the metal (against the real difference in Mehl et al., arXiv:2010.07168). So a metal's formation energy can be about 0.1 eV too high for each Sn atom, as our fit to measured intermetallics also finds, with a wide scatter. That changes its energy above the hull only where elemental Sn is a competing phase."], "caution": "Some of these results are doubtful; see the notes after them.", "values": {"sites": {"Mg1": {"Vzz_1e21_V_per_m2": -1.48, "asymmetry": 0.86, "Vzz_axis": "towards a neighbouring Pd", "isotope": "25Mg", "quadrupole_coupling_size_MHz": 7.11, "highest_NQR_line_MHz": 1.92}, "Mg2": {"Vzz_1e21_V_per_m2": 1.2, "asymmetry": 0.37, "Vzz_axis": "at 83° to its shortest bond (to Sn)", "isotope": "25Mg", "quadrupole_coupling_size_MHz": 5.77, "highest_NQR_line_MHz": 1.69}, "Pd": {"Vzz_1e21_V_per_m2": -5.98, "asymmetry": 0.46, "isotope": "105Pd", "quadrupole_coupling_size_MHz": 95.4, "highest_NQR_line_MHz": 27.5}, "Sn1": {"Vzz_1e21_V_per_m2": 13.6, "asymmetry": 0.42}, "Sn2": {"Vzz_1e21_V_per_m2": -12.6, "asymmetry": 0.07}}}, "structure": {"cell": {"a": 9.77, "b": 4.196, "c": 11.406, "beta": 109.35}, "sites": [["Mg", "4i", -0.0241, 0, 0.3047], ["Mg", "4i", 0.185, 0, 0.1464], ["Pd", "4i", 0.3071, 0, 0.6828], ["Sn", "4i", 0.3401, 0, 0.449], ["Sn", "4i", 0.4559, 0, 0.1067]], "relaxed_in": "r²SCAN", "starting_structure": "a guess, made by putting other elements into a known structure and scaling its cell"}, "ground_state": {"method": "r²SCAN", "program": "our DFT code", "energy_above_hull_meV_per_atom": 71, "magnetic_order": "none"}, "notes_on_the_results": {"notes": ["At Pd, Sn1 and Sn2, a coarser mesh of k-points may change the gradient by up to a quarter, or by 0.04 × 10²¹ V/m² where it is small.", "Where the asymmetry is near 1, Vzz's sign and axis say little.", "The remaining notes are on the crystal's structure and ground state.", "The crystal's relaxation moved far from the starting structure.", "Another structure of this formula, one built by analogy with a form of Li₂PdSn₂, in space group I4_1/amd, lies 51 meV per atom below the crystal."]}, "run_times": {"this_property": ["Our DFT code, r²SCAN single point with electric field gradients, 2 runs (10 atoms): 26 s (864 k-points) and 56 s (1,920 k-points) on 16 vCPUs (Intel Xeon)."]}}